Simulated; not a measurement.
{"formula": "Nb2V4Si3C3", "space_group": "C2/c", "property": "electric field gradients and quadrupole couplings", "method": {"name": "r²SCAN", "program": "dft", "known_error": "In our tests on 74 crystals, 83 quadrupole couplings of various elements lay typically 10% from the measured ones, and within 25% four times in five, though small ones can be far off."}, "notes": ["The gradients are for atoms at rest. Vzz is the tensor's principal value of largest size. A coupling is the size of eQVzz/h, for the isotope's tabulated quadrupole moment Q (Stone, IAEA, INDC(NDS)-0833, 2021). A site's number counts its element's sites in the structure's order."], "values": {"sites": {"Nb": {"Vzz_1e21_V_per_m2": -2.11, "asymmetry": 0.4, "Vzz_axis": "at 28° to its shortest bond (to C)", "isotope": "93Nb", "quadrupole_coupling_size_MHz": 16.4, "highest_NQR_line_MHz": 2.69}, "V1": {"Vzz_1e21_V_per_m2": -1.01, "asymmetry": 0.1, "isotope": "51V", "quadrupole_coupling_size_MHz": 1.27, "highest_NQR_line_MHz": 0.271}, "V2": {"Vzz_1e21_V_per_m2": -1.0, "asymmetry": 0.3, "isotope": "51V", "quadrupole_coupling_size_MHz": 1.26, "highest_NQR_line_MHz": 0.268}, "Si1": {"Vzz_1e21_V_per_m2": -6.49, "asymmetry": 0.07}, "Si2": {"Vzz_1e21_V_per_m2": -6.36, "asymmetry": 0.1}, "C1": {"Vzz_1e21_V_per_m2": 0.56, "asymmetry": 0.09}, "C2": {"Vzz_1e21_V_per_m2": -0.28, "asymmetry": 0.65}}}, "structure": {"cell": {"a": 9.01, "b": 5.204, "c": 12.623, "beta": 103.83}, "sites": [["Nb", "8f", 0.0463, 0.0819, 0.8927], ["V", "8f", 0.1124, 0.4137, 0.0869], ["V", "8f", 0.2224, 0.4182, 0.413], ["Si", "4e", 0, 0.5216, 0.25], ["Si", "8f", 0.1968, 0.1128, 0.2497], ["C", "4c", 0.25, 0.25, 0], ["C", "8f", 0.0846, 0.2538, 0.5]], "relaxed_in": "r²SCAN", "starting_structure": "a calculated one from the Open Quantum Materials Database"}, "ground_state": {"method": "r²SCAN", "program": "dft", "energy_above_hull_meV_per_atom": 57, "magnetic_order": "none"}, "notes_on_the_results": {"notes": ["By Löwdin's projections, Nb's d orbitals hold 4.24 electrons, and dxy + dx²−y² − (dxz + dyz)/2 − dz² is −0.09, with z along the axis of Vzz. These counts move charge from anions to cations, so they compare only between sites with like neighbours, and to about 0.03 electron. A positive imbalance makes Vzz more positive, but uneven p orbitals, which aren't counted, often outweigh it.", "At V1, V2, Si1, Si2, C1 and C2, a coarser mesh of k-points may change the gradient by up to a quarter, or by 0.04 × 10²¹ V/m² where it is small."]}, "run_times": {"this_property": ["r²SCAN single point with electric field gradients, 2 runs (24 atoms): 22 s (720 k-points) and 44 s (300 k-points) on 16 vCPUs.", "r²SCAN single point (24 atoms, 300 k-points): 30 s on 16 vCPUs (AMD EPYC).", "Together these used 26 vCPU-minutes."]}}